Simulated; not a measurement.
{"material": "amorphous SiO₂/largely crystalline HfO₂ with an oxide layer of 75% Ge and 25% Pm", "family": "dipole layers between amorphous silica and largely crystalline hafnia", "design": {"dopant": "Ge", "codopant": "Pm", "share": 25}, "added_cations_1e14_per_cm2": {"Ge": 5.44, "Pm": 1.81}, "method": "Learned potentials made this structure. NEP89 quenched the two films, and PET-MAD relaxed them, and then, with every mass set to 25 u, melted the middle of the stack at 5000 K, held it at 3200 K for 4.5 ps, cooled it to 1400 K in 9 ps and then to 100 K, and relaxed it. r²SCAN in our DFT code at 500 eV (PAW, Γ point, dipole correction) then relaxed it for up to 12 steps, towards 0.12 eV/Å. Atoms tagged 0 stayed where the potentials put them, and those tagged 2 moved as one body. The undoped stacks' and crystalline oxides' values were calculated beforehand in our DFT code, with the same PAW files. A threshold shift is the vacuum step of a blank, which is the same stack with a layer of HfO₂, less this stack's. The learned potential is poor for open 4f shells, so it melted La in place of Pm, and only the DFT relaxation tells the two apart. There Pm is trivalent, with its 4f electrons held in the core, so their levels are left out of the gap.", "check_against_measurements": "This method missed its check: for six elements, differences between mean shifts were 0.32 V off, where 0.25 was allowed and predicting no change gives 0.44. That supports a large change's direction, and not its size. The other quantities are unchecked. No measured shift was compared for Ge. No measured shift was compared for Pm.", "limits": "There is no silicon channel, gate metal or fixed charge, and the layer was put at the interface by hand. The potentials have no explicit long-range electrostatics. PET-MAD's energies favour large dipoles more than r²SCAN's do, so it probably exaggerates differences between layers. The slab's free faces can set its gap. The melt's height is fixed by an assumed volume for each oxide, which the added thickness mostly repeats.", "note": "This is one small glass. Its step scatters from glass to glass by 0.6 to 1.2 V, depending on the layer, so only the mean of many is a prediction. A state's shares are as our DFT code divides it among the atoms, and another division would give other shares.", "caution": "Some of these results are doubtful; see the notes after them.", "zero_of_the_shifts": "The blank only adds HfO₂ to HfO₂, which should shift nothing, yet its vacuum step lies 0.26 ± 0.05 V from that of the stack with no layer, for an unknown cause. So the zero of these shifts is unsure by about that much, and those from the blank were mostly more negative than the measured ones. This layer's mean shift is negative from the blank and positive from the stack with no layer, so the calculation doesn't show which way it moves a threshold.", "threshold_shift_of_all_cells_V": {"mean": -0.128, "standard_error": 0.075, "cells": 126, "mean_from_the_stack_with_no_layer": 0.147}, "r2SCAN": {"vacuum_step_hafnia_less_silica_eV": -0.882, "slab_gap_eV": 3.126, "highest_filled_state_shares": {"Si": 0.0, "O": 0.94, "Hf": 0.06, "Pm": 0.0, "Ge": 0.0}, "lowest_empty_state_shares": {"Si": 0.05, "O": 0.58, "Hf": 0.02, "Pm": 0.02, "Ge": 0.32}, "threshold_shift_V": -0.658, "largest_force_left_eV_per_angstrom": 0.118, "dopants": {"Ge": {"effective_coordination_number": 3.98, "oxygen_bond_angstrom": 1.765, "share_of_its_oxygens_on_Si": 0.35, "share_of_its_oxygens_on_Hf": 0.45}, "Pm": {"effective_coordination_number": 5.11, "oxygen_bond_angstrom": 2.345, "share_of_its_oxygens_on_Si": 0.5, "share_of_its_oxygens_on_Hf": 0.3}}, "Si_O_Si_bridges": 42, "oxygens_on_one_Si": 13, "O_O_bonds": 0}, "structure_from_the_learned_potentials": {"cell_angstrom": [10.5, 10.5, 30.0], "elements": "Si O Si O O O O Si Si Si O Si Si O O O O O Si O O O Si Si O O Si O O Si Si O Si O O O O O Si O O Si O O O O O Si Si O O O O Si Si O O O O O O Si Si O O O O Si O Si O O O Hf Hf O Hf Hf O Hf Hf O O O O O O O O O Hf Hf Hf O O O O O O O Hf Hf Hf Hf O O O O Hf O O O Hf O O Hf O O O O O Hf O O O O O Hf O O O O Hf O Hf Hf Hf Hf O O O O O Hf Pm O O O Ge O O O Ge O O Ge Pm O Ge O O O O Ge Ge O O", "tags": "11111001000011011001110101010110000100111000010100101100000111001011101122211121121121111122211112121112121211111212221211212212111211111211122111111111111111111111111", "positions_angstrom": [[6.662, 6.75, 10.078], [3.757, 3.503, 14.342], [1.648, 4.226, 10.871], [4.761, 10.024, 10.766], [7.112, 0.402, 9.899], [4.228, 0.771, 6.296], [3.615, 0.023, 8.65], [0.935, 6.786, 10.163], [8.544, 1.323, 6.412], [1.654, 8.799, 6.916], [7.317, 7.693, 6.393], [6.32, 3.353, 6.448], [7.109, 4.799, 14.906], [6.76, 3.266, 10.689], [10.498, 6.438, 8.837], [7.452, 5.748, 11.101], [7.068, 4.469, 13.277], [3.289, 8.769, 6.747], [4.272, 9.977, 7.265], [6.906, 8.336, 10.393], [9.039, 3.5, 11.848], [8.473, 5.452, 15.544], [1.027, 1.058, 6.127], [5.641, 3.145, 9.454], [3.034, 5.487, 8.313], [4.549, 2.082, 10.003], [7.544, 6.204, 7.036], [0.257, 8.044, 10.909], [8.376, 9.32, 8.276], [6.347, 9.815, 10.832], [7.586, 4.228, 11.712], [3.107, 3.1, 7.422], [0.102, 6.146, 7.257], [7.594, 2.522, 5.863], [7.888, 10.376, 5.996], [10.417, 3.584, 14.174], [9.104, 5.886, 6.729], [1.35, 9.315, 8.458], [3.853, 0.883, 10.818], [9.708, 0.021, 10.354], [0.655, 5.481, 11.11], [2.081, 4.222, 7.957], [1.308, 1.248, 7.733], [0.946, 4.78, 6.95], [2.177, 1.953, 5.349], [1.217, 3.13, 11.968], [8.712, 1.345, 8.056], [7.455, 9.024, 13.299], [7.343, 9.203, 6.996], [6.665, 4.953, 6.455], [3.831, 1.3, 12.38], [1.139, 9.95, 5.869], [6.823, 10.164, 12.337], [3.78, 5.7, 9.765], [8.544, 0.18, 9.18], [5.803, 9.532, 7.388], [6.145, 2.661, 7.926], [0.892, 7.412, 6.608], [7.179, 6.339, 8.614], [6.567, 3.503, 15.687], [1.446, 3.665, 9.359], [10.275, 2.94, 12.739], [2.012, 0.276, 8.844], [4.918, 3.121, 5.611], [1.111, 9.582, 12.973], [10.025, 1.533, 5.767], [2.221, 0.706, 10.41], [9.029, 5.804, 17.1], [5.027, 4.6, 9.299], [3.613, 2.255, 6.122], [5.025, 6.699, 10.392], [6.705, 7.649, 13.112], [1.899, 9.578, 22.802], [8.905, 7.907, 23.932], [0.166, 5.47, 22.324], [5.101, 8.529, 16.154], [8.933, 2.592, 21.771], [3.121, 8.26, 17.078], [8.914, 4.481, 22.83], [3.462, 5.395, 18.569], [5.461, 7.963, 20.223], [7.155, 6.662, 24.06], [5.289, 1.821, 19.776], [7.136, 1.017, 21.481], [5.403, 1.515, 23.507], [1.921, 1.4, 19.855], [7.322, 8.48, 20.487], [6.977, 5.931, 17.484], [3.948, 8.672, 13.265], [6.479, 0.482, 17.122], [3.646, 0.179, 23.339], [7.147, 0.179, 23.351], [5.402, 7.915, 23.926], [3.646, 6.216, 20.382], [3.663, 3.568, 21.284], [2.351, 1.108, 14.662], [1.924, 4.325, 19.09], [3.657, 9.101, 24.642], [8.795, 9.952, 19.018], [8.905, 1.511, 23.522], [10.441, 0.565, 19.595], [1.852, 1.208, 16.81], [3.77, 0.457, 19.51], [3.666, 5.474, 22.322], [3.471, 8.948, 20.306], [1.904, 1.515, 23.504], [8.942, 1.876, 19.867], [1.894, 7.008, 22.126], [6.985, 4.456, 18.996], [3.727, 1.028, 21.546], [8.907, 4.55, 18.254], [9.115, 7.178, 17.989], [1.925, 2.556, 21.677], [5.416, 4.488, 22.819], [2.491, 9.966, 17.882], [0.144, 0.177, 23.35], [5.396, 7.007, 22.12], [3.655, 6.66, 24.063], [6.821, 5.965, 20.31], [0.151, 9.097, 24.651], [3.766, 6.144, 16.516], [7.166, 0.691, 19.344], [7.145, 9.1, 24.651], [2.206, 6.604, 13.442], [1.914, 4.485, 22.821], [0.156, 6.656, 24.069], [7.166, 3.589, 21.072], [7.17, 5.471, 22.322], [0.17, 3.573, 21.238], [7.119, 2.516, 18.276], [0.226, 1.705, 17.925], [5.404, 9.58, 22.79], [5.576, 2.392, 17.016], [0.372, 9.065, 20.109], [0.4, 3.768, 18.054], [9.105, 7.912, 19.868], [5.377, 2.537, 21.711], [1.901, 7.91, 23.931], [10.218, 1.269, 12.926], [0.14, 6.424, 20.414], [0.096, 1.073, 21.575], [8.908, 7.004, 22.124], [8.899, 9.574, 22.805], [1.839, 7.718, 20.254], [4.779, 6.548, 12.916], [7.366, 9.597, 14.829], [9.061, 9.004, 12.931], [2.13, 7.087, 18.336], [0.731, 0.47, 14.113], [1.732, 3.217, 16.617], [5.944, 5.987, 15.056], [0.143, 5.357, 16.775], [10.159, 9.428, 11.672], [3.203, 4.726, 11.048], [5.076, 1.002, 15.072], [3.871, 1.839, 13.994], [1.68, 4.788, 14.886], [5.074, 4.191, 18.2], [2.349, 8.304, 13.729], [0.277, 0.28, 15.726], [3.772, 1.576, 17.541], [2.546, 6.97, 10.111], [5.549, 9.851, 19.314], [5.552, 6.636, 16.693], [5.981, 10.054, 15.744], [4.886, 7.254, 18.337], [2.079, 8.52, 15.448]]}, "structure_after_r2SCAN": {"cell_angstrom": [10.5, 10.5, 30.0], "elements": "Si O Si O O O O Si Si Si O Si Si O O O O O Si O O O Si Si O O Si O O Si Si O Si O O O O O Si O O Si O O O O O Si Si O O O O Si Si O O O O O O Si Si O O O O Si O Si O O O Hf Hf O Hf Hf O Hf Hf O O O O O O O O O Hf Hf Hf O O O O O O O Hf Hf Hf Hf O O O O Hf O O O Hf O O Hf O O O O O Hf O O O O O Hf O O O O Hf O Hf Hf Hf Hf O O O O O Hf Pm O O O Ge O O O Ge O O Ge Pm O Ge O O O O Ge Ge O O", "tags": "11111001000011011001110101010110000100111000010100101100000111001011101122211121121121111122211112121112121211111212221211212212111211111211122111111111111111111111111", "positions_angstrom": [[6.605, 6.792, 10.061], [3.301, 3.345, 14.712], [1.577, 4.176, 10.878], [4.692, 10.109, 10.844], [7.074, 0.431, 9.839], [4.228, 0.771, 6.296], [3.615, 0.023, 8.65], [0.876, 6.752, 10.196], [8.544, 1.323, 6.412], [1.654, 8.799, 6.916], [7.317, 7.693, 6.393], [6.32, 3.353, 6.448], [6.502, 4.886, 14.779], [6.717, 3.29, 10.655], [10.498, 6.438, 8.837], [7.4, 5.819, 11.084], [6.671, 4.522, 13.175], [3.289, 8.769, 6.747], [4.272, 9.977, 7.265], [6.799, 8.394, 10.33], [8.887, 3.685, 11.917], [7.823, 5.605, 15.441], [1.027, 1.058, 6.127], [5.611, 3.143, 9.441], [3.034, 5.487, 8.313], [4.505, 2.096, 9.977], [7.544, 6.204, 7.036], [0.146, 7.964, 10.95], [8.376, 9.32, 8.276], [6.286, 9.887, 10.798], [7.41, 4.313, 11.714], [3.107, 3.1, 7.422], [0.102, 6.146, 7.257], [7.594, 2.522, 5.863], [7.888, 10.376, 5.996], [10.309, 3.563, 14.172], [9.104, 5.886, 6.729], [1.35, 9.315, 8.458], [3.774, 0.958, 10.844], [9.621, -0.06, 10.39], [0.59, 5.432, 11.103], [2.081, 4.222, 7.957], [1.308, 1.248, 7.733], [0.946, 4.78, 6.95], [2.177, 1.953, 5.349], [1.049, 3.081, 11.929], [8.712, 1.345, 8.056], [7.149, 9.0, 13.278], [7.343, 9.203, 6.996], [6.665, 4.953, 6.455], [3.66, 1.547, 12.346], [1.139, 9.95, 5.869], [6.783, 10.237, 12.295], [3.744, 5.662, 9.772], [8.544, 0.18, 9.18], [5.803, 9.532, 7.388], [6.145, 2.661, 7.926], [0.892, 7.412, 6.608], [7.179, 6.339, 8.614], [6.017, 3.577, 15.566], [1.442, 3.652, 9.346], [10.097, 2.991, 12.72], [2.012, 0.276, 8.844], [4.918, 3.121, 5.611], [0.715, 9.585, 12.955], [10.025, 1.533, 5.767], [2.176, 0.742, 10.39], [8.482, 5.862, 16.945], [4.989, 4.596, 9.307], [3.613, 2.255, 6.122], [4.956, 6.71, 10.356], [6.279, 7.724, 12.965], [1.07, 9.591, 22.639], [8.076, 7.92, 23.769], [-0.664, 5.483, 22.161], [4.498, 8.533, 16.036], [8.095, 2.597, 21.605], [2.469, 8.388, 17.144], [8.085, 4.494, 22.666], [2.692, 5.395, 18.431], [4.637, 7.96, 20.067], [6.326, 6.675, 23.897], [4.509, 1.826, 19.67], [6.346, 1.04, 21.337], [4.574, 1.527, 23.343], [1.132, 1.531, 19.643], [6.496, 8.478, 20.314], [6.109, 5.97, 17.32], [3.466, 8.81, 13.182], [5.878, 0.499, 17.03], [2.817, 0.192, 23.176], [6.318, 0.191, 23.188], [4.573, 7.928, 23.763], [2.879, 6.246, 20.231], [2.851, 3.581, 21.146], [1.86, 1.061, 14.597], [1.123, 4.48, 19.151], [2.828, 9.114, 24.479], [8.001, 9.968, 18.899], [8.076, 1.524, 23.359], [9.649, 0.596, 19.405], [1.176, 1.317, 16.752], [2.988, 0.488, 19.384], [2.836, 5.486, 22.159], [2.638, 8.953, 20.098], [1.075, 1.528, 23.341], [8.149, 1.9, 19.688], [1.065, 7.021, 21.962], [6.206, 4.525, 18.765], [2.872, 1.046, 21.393], [8.187, 4.623, 18.064], [8.391, 7.232, 17.808], [1.103, 2.585, 21.514], [4.586, 4.5, 22.656], [1.637, 10.058, 17.824], [-0.685, 0.19, 23.186], [4.567, 7.02, 21.957], [2.826, 6.673, 23.9], [5.953, 5.964, 20.136], [-0.678, 9.11, 24.488], [3.026, 6.148, 16.358], [6.36, 0.734, 19.176], [6.316, 9.112, 24.488], [1.92, 6.601, 13.497], [1.085, 4.498, 22.658], [-0.674, 6.669, 23.906], [6.356, 3.611, 20.922], [6.341, 5.484, 22.159], [-0.671, 3.593, 21.054], [6.312, 2.574, 18.136], [-0.543, 1.791, 17.754], [4.575, 9.592, 22.627], [4.869, 2.433, 16.771], [-0.419, 9.092, 19.958], [-0.313, 3.816, 18.054], [8.294, 7.964, 19.71], [4.571, 2.569, 21.568], [1.072, 7.923, 23.768], [9.853, 1.347, 12.834], [-0.704, 6.453, 20.242], [-0.701, 1.071, 21.396], [8.079, 7.016, 21.961], [8.07, 9.587, 22.642], [1.0, 7.706, 20.085], [4.312, 6.792, 12.705], [6.924, 9.518, 14.819], [8.762, 8.805, 12.939], [1.372, 7.118, 18.166], [0.247, 0.478, 14.041], [1.214, 3.353, 16.768], [5.239, 6.004, 14.814], [-0.438, 5.38, 16.676], [9.878, 9.275, 11.69], [3.14, 4.695, 11.069], [4.622, 0.925, 14.962], [3.389, 1.785, 14.004], [1.38, 4.846, 15.012], [4.271, 4.17, 18.02], [1.937, 8.318, 13.759], [-0.319, 0.358, 15.62], [3.147, 1.483, 17.368], [2.496, 6.934, 10.18], [4.727, 9.862, 19.13], [4.773, 6.669, 16.47], [5.496, 9.996, 15.673], [4.058, 7.285, 18.182], [1.56, 8.624, 15.419]]}, "notes_on_the_results": {"known_limit": "Where our DFT code holds a lanthanide's 4f shell in the core, it uses pslibrary's PAW files with an added f projector. That projector was set by agreement with VASP, so a repeat in VASP isn't wholly independent. "}, "run_times": ["melt and quench of 2 cells with the learned potential PET-MAD, 64 runs (167 atoms): 2,065 to 4,726 s each on 4 vCPUs (AMD EPYC, Intel Xeon).", "r²SCAN relaxation in our DFT code, 127 runs (167 atoms): 105 to 1,175 s each on 16 vCPUs (AMD EPYC, Intel Xeon).", "HSE06 single point in our DFT code, 4 runs (167 atoms): 451 to 855 s each on 16 vCPUs (AMD EPYC)."]}